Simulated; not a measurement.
{"title": "A matched pair for the selective deposition of Ru: Ru(tmm)(CO)₃, with benzaldehyde as the inhibitor, on TiN(100) and on SiO₂", "precursor": "Ru(tmm)(CO)₃ [tricarbonyl(trimethylenemethane)ruthenium]", "inhibitor": "benzaldehyde", "series": ["Selective deposition: each precursor, after benzaldehyde, on two surfaces. The first is bare TiN(100), and the second is amorphous SiO₂ with 4.1 OH per nm²", "Selective deposition: Ru(tmm)(CO)₃ [tricarbonyl(trimethylenemethane)ruthenium], after each inhibitor, on two surfaces. The first is bare TiN(100), and the second is amorphous SiO₂ with 4.1 OH per nm²"], "method": "Plane-wave PAW DFT, on periodic slabs. Learned potentials quenched any glass and proposed the poses and paths, and r²SCAN+rVV10 refined the lowest, so it gives the structures, bond lengths and charges. The other functionals' energies are single points on those structures, with hybrids only where the slab has a gap. A lower pose or path may exist, and only a few sorts of first reaction were searched. On a layer those were up to three sorts at what is left of the surface, and one attack on the inhibitor.", "known_errors": "Such calculations failed our test of whether they predict a measured selectivity. A kinetic rule, which we fixed beforehand, turned their energies into a call of growth on one surface, on the other, or with no selectivity. It was right for 22 of 50 published cases (44%), where always saying “no selectivity” is right for 25. Of the 25 selective cases it got 6 and had 3 backwards, and it called 9 of the other 25 selective. Where all the functionals agreed it was right for 19 of 38. On 24 further cases it got 11, as does that same guess. This tests the slabs, the energies and that rule together, and says nothing of any one energy's accuracy. The simpler comparisons of rates that are given here weren't tested themselves, and neither they nor the methods' agreement should be read as a forecast of whether or where a film grows. Each surface is one small, ideal patch, which is taken to stay as it is. A rate is that of the most reactive site that was found, however scarce, so a face with few such sites can seem as reactive as one with many. Steps, grain boundaries, dirt, later reactions, the precursor's decomposition in the gas and the growth of nuclei are left out, so a ratio of first steps' rates isn't a film's selectivity. This method's transition states missed our check against measurements: r²SCAN+rVV10 put 18 of 19, mostly of small molecules on silicon and metals, lower against the gas than experiments do, and was off by 0.38 eV on average (76% of their mean size, or 3.7 decades in a rate at 250 °C), and rev-vdW-DF2 by 0.30 eV (59%). A second check judged r²SCAN+rVV10's mean errors by pass marks that we fixed beforehand. Its measurements are mostly of small molecules, and its desorptions mostly of weakly bound ones, near 200 K. The 55 free-energy barriers to desorption from metals were 22% off, mostly too high, which passes, but is no better than guessing one value for all (rev-vdW-DF2 was 30% off, mostly too low, and misses). Without Au and Ag r²SCAN+rVV10's error is 32%, which would miss. The 31 on bare oxides and graphite were 18% off, which passes (rev-vdW-DF2 was 29% off, and misses). The 20 prefactors of desorption were 1.5 decades off, mostly too high, which only just passes, but is no better than guessing one value for all. The 16 free-energy barriers to a first reaction on metals were 26% off, mostly too low, which misses (rev-vdW-DF2 was 26% off, mostly too low, and misses). The 14 free-energy barriers to a layer's decomposition on metals were 51% off, mostly too high, which misses, and is no better than guessing one value for all (rev-vdW-DF2 was 50% off, and misses). The worst was four times too high, in a perfect layer that left its fragments no free site, and 3 more layers gave no value. The 10 chances that a precursor reacts at a collision were 4.2 decades off, too high in 8, which misses, and is no better than guessing one value for all (rev-vdW-DF2 was 4.0 decades off, too high in 8, and misses). About half of those references are our estimates from the dose that saturates a face, whereas the calculation is for its best site. The 12 chances that H₂ or CH₄ reacts at a collision with a metal were 1.6 decades off, too high in 12, which passes (rev-vdW-DF2 was 1.0 decades off, too high in 10, and passes). The 43 full layers' densities were 27% off, which misses. On metals the outcome was right for 42 of 43 molecules that react on heating, and 18 of 27 that leave whole, which misses. Another 5 of its slowest cases hadn't ended. No rate was checked for a precursor of Mo, Ru or Hf, on a native oxide, or for any precursor on a layer. The SiO₂ slab isn't in its lowest form. The values here count from the slab as it was prepared, unless they say otherwise.", "definitions": "Energies are electronic ones, in eV, with no zero-point term. A binding energy, a top and a reaction energy count from the surface and the molecule apart, and are negative where they lie lower. A reaction's top is its highest saddle, or what stands in for one, and its products may lie higher still. Its barrier is that top above the whole molecule's bound state, as it's given. No barrier was searched between that state and the gas or a path's start, so the desorption barrier is taken as the binding's size. A reaction's values are those of the site where its path was followed, and its product may lie lower at another. A table of the fastest reaction's rates takes each method's own fastest at each temperature. But on a layer each reaction's way in from the gas was followed too, and gives the top where it's the harder step. A star marks what is bound to the surface, and ·H a molecule or ligand that has taken up a hydrogen.", "rates": {"about": "Rates are by transition-state theory, from each named method's energies on r²SCAN+rVV10's structures, with a value for each temperature. The spread is the range of the methods' logarithms. rev-vdW-DF2 and optB88-vdW are close kin, so their agreement shows little. Gases are ideal, with their translation, rigid rotation, symmetry number and spin. Calculated vibrations are r²SCAN+rVV10's harmonic ones, of the whole molecule and of the surface's light atoms that it engages. A small imaginary one counts as real, and any under 50 cm⁻¹ is raised to that. Estimated vibrations come from a rule of ours, which turns a gas's rigid motions into soft vibrations and is fitted to calculated ones, so their prefactors are only typical ones. On 919 calculated states, most of them outside that fit, it misses the free energy's thermal part by 12% on average (about 13-fold in a rate at 280 °C), and by far more with bulky ligands, so it's shifted to match a like calculated state where there is one. For a bulky precursor that is bonded or reacting on an insulator's layer, that shift instead comes from fits of ours to how tightly its structure is held, made on about 4,000 calculated states. With each face left out in turn, they miss those states' thermal part by 5% on average (about threefold in a rate at 250 °C). They're less sure in the most crowded states, and at a top that is no saddle. On a conductor's layer the same fits are used, and are less sure, since they were made on insulators. They're corrected there by half of their mean miss on the clean face, for that precursor or else for others. Every site is taken to cover 0.2 nm², to match the calculated one, to ignore its neighbours and to trap each molecule that strikes it while it's empty. Desorption follows from that by detailed balance. “At once” marks a constant over kT/h, about 10¹³ s⁻¹, where this theory fails and no spread is given. A reaction's rate is how fast an unreacted site is converted for good, if that were its only reaction. A product can fall back until its by-product leaves, or until a further step uses it up, which is assumed to take a second. Only the time that a site spends unreacted is counted, so a rate can exceed that step's. An H atom that splits off an arriving molecule on a metal is assumed not to return. The rate includes the wait for a molecule, so it can't exceed the collisions, and methods that all reach that limit may still differ on the barrier. Tunnelling, other conformers and a weakly bound molecule's free gliding are left out, so the spread isn't the whole error. These are single steps on an ideal face, and not rates of growth.", "celsius": [150, 250, 350], "pressures_Pa": {"precursor": 10, "inhibitor": 100}}, "surfaces": {"TiN(100)": {"is": "bare TiN(100)", "work_function_eV": {"r²SCAN+rVV10": 2.79}}, "SiO₂": {"is": "amorphous SiO₂ with 4.1 OH per nm²", "note": "This is one patch of 1.5 nm² of one glass, whose sites differ from each other and from other patches'. It has strained small rings, and hollows about 5 Å deep.", "its_form_here": "These are the values of another form of the surface, 0.02 eV below the prepared one in r²SCAN+rVV10, to which it relaxed once a molecule was taken off.", "slab's_band_edges_from_the_vacuum_eV": {"r²SCAN+rVV10": {"highest_filled": -7.92, "lowest_empty": -1.73}, "HSE06-D3(BJ)": {"highest_filled": -8.86, "lowest_empty": -1.55}}}}, "precursor_on_the_clean_surfaces": {"TiN(100)": {"whole_molecule": {"held_by": "2 bonds between its C and the face's Ti and 3 bonds between its O and the face's Ti", "shortest_distances_Å": {"its C to the face's Ti": 2.13, "its O to the face's Ti": 2.13}, "its_most_stretched_bond": "C–O, by 8%", "bader_charge_of_the_bound_molecule_e": -1.15, "binding_energy_eV": {"r²SCAN+rVV10": -1.53, "rev-vdW-DF2": -1.04, "optB88-vdW": -1.26, "spread": "0.49 eV (32%)"}, "vibrations": "calculated", "desorption": {"log10_prefactor_per_second_at_250_C": 19.3, "log10_rate_constant_per_second": {"r²SCAN+rVV10": [1.7, 5.1, 7.4], "rev-vdW-DF2": [7.6, 9.9, 11.4], "optB88-vdW": [5.0, 7.8, 9.6], "spread": [5.9, 4.8, 4.0]}}}, "fastest_reaction_by_r²SCAN+rVV10_at_250_C": {"equation": "Ru(tmm)(CO)₃ → Ru(tmm)(CO)₂* + CO*", "doubts": ["Some of these results are doubtful; see the notes after them."], "sort": "scission of its Ru–CO bond", "lengths_at_its_top_Å": {"Ru–C, parting": 2.74}, "bader_charge_of_the_gas's_atoms_at_its_end_e": -1.15, "reaction_energy_eV": {"r²SCAN+rVV10": -1.75, "rev-vdW-DF2": -1.32, "optB88-vdW": -1.57, "spread": "0.43 eV (25%)"}, "vibrations": "calculated", "log10_prefactor_per_second_at_250_C": 13.1, "notes_on_the_results": {"doubts": ["By r²SCAN+rVV10 at 250 °C its product mostly falls back, so its rate rests on the assumed further step, and would be higher if that is quicker, as when its parts move apart on the metal or one of them desorbs.", "Its reaction energy is that of a lower form of the product, to which no way was calculated."]}}, "other_reactions": [{"equation": "Ru(tmm)(CO)₃ → RuC₇H₆O₃*, with new covalent bonds", "r²SCAN+rVV10": {"reaction_energy_eV": -1.32}, "notes_on_the_results": {"doubts": ["At 250 °C its product mostly falls back."]}}, {"equation": "Ru(tmm)(CO)₃ → C₇H₅O₃Ru* + H*, by C–H scission, with the H going to the face's N", "r²SCAN+rVV10": {"reaction_energy_eV": 0.11}, "notes_on_the_results": {"doubts": ["At 250 °C its product mostly falls back."]}}]}, "SiO₂": {"whole_molecule": {"held_by": "1 hydrogen bond between its O and the face's H", "shortest_distances_Å": {"its O to the face's H": 2.04}, "bader_charge_of_the_bound_molecule_e": 0.04, "binding_energy_eV": {"r²SCAN+rVV10": -0.86, "rev-vdW-DF2": -0.73, "optB88-vdW": -1.06, "HSE06-D3(BJ)": -0.93, "ωB97M-V": -0.89, "spread": "0.33 eV (38%)"}, "vibrations": "calculated", "desorption": {"log10_prefactor_per_second_at_250_C": 17.6, "log10_rate_constant_per_second": {"r²SCAN+rVV10": [8.8, 10.5, 11.6], "rev-vdW-DF2": [10.3, 11.7, 12.7], "optB88-vdW": [6.3, 8.5, 9.9], "HSE06-D3(BJ)": [7.9, 9.8, 11.0], "ωB97M-V": [8.4, 10.2, 11.4], "spread": [4.0, 3.2, 2.8]}}}, "fastest_reaction_by_r²SCAN+rVV10_at_250_C": {"equation": "O–H* + Ru(tmm)(CO)₃ → O–Ru(CO)₃(tmm·H)*", "doubts": ["Some of these results are doubtful; see the notes after them."], "sort": "addition of the face's O–H to its tmm ligand and its Ru", "lengths_at_its_top_Å": {"O–H, parting": 1.51, "H–C, forming": 1.3, "Ru–O, forming": 3.41}, "bader_charge_of_the_gas's_atoms_at_its_end_e": 0.73, "reaction_energy_eV": {"r²SCAN+rVV10": -1.23, "rev-vdW-DF2": -1.05, "optB88-vdW": -1.39, "HSE06-D3(BJ)": -1.19, "ωB97M-V": -1.33, "spread": "0.34 eV (28%)"}, "vibrations": "calculated", "log10_prefactor_per_second_at_250_C": 12.0, "notes_on_the_results": {"doubts": ["By r²SCAN+rVV10 at 250 °C its product mostly falls back, so its rate rests on the assumed further step, and would be higher if that is quicker.", "Its reaction energy is that of a lower form of the product, to which no way was calculated."]}}, "other_reactions": [{"equation": "Ru(tmm)(CO)₃ → Ru(tmm)(CO)₂* + CO", "doubts": ["Some of these results are doubtful; see the notes after them."], "r²SCAN+rVV10": {"reaction_energy_with_the_by_product_in_the_gas_eV": 0.93}, "notes_on_the_results": {"doubts": ["Its saddle is very loose, or another motion's."]}}]}}, "inhibitor_on_the_clean_surfaces": {"TiN(100)": {"whole_molecule": {"held_by": "1 bond between its O and the face's Ti and 4 bonds between its C and the face's Ti", "shortest_distances_Å": {"its O to the face's Ti": 1.95, "its C to the face's Ti": 2.53}, "its_most_stretched_bond": "O–C, by 11%", "bader_charge_of_the_bound_molecule_e": -1.15, "binding_energy_eV": {"r²SCAN+rVV10": -2.34, "rev-vdW-DF2": -1.88, "optB88-vdW": -2.06, "spread": "0.46 eV (20%)"}, "vibrations": "calculated", "desorption": {"log10_prefactor_per_second_at_250_C": 19.1, "log10_rate_constant_per_second": {"r²SCAN+rVV10": [-8.3, -3.0, 0.5], "rev-vdW-DF2": [-2.8, 1.4, 4.2], "optB88-vdW": [-4.9, -0.3, 2.8], "spread": [5.5, 4.4, 3.7]}}}, "fastest_reaction_by_r²SCAN+rVV10_at_250_C": {"equation": "benzaldehyde → C₇H₅O* + H*, by C–H scission, on the face's metal atoms", "doubts": ["Some of these results are doubtful; see the notes after them."], "sort": "scission of one of its C–H bonds on the face's metal atoms", "lengths_at_its_top_Å": {"C–H, parting": 2.08}, "bader_charge_of_the_gas's_atoms_at_its_end_e": -1.34, "reaction_energy_eV": {"r²SCAN+rVV10": -0.74, "rev-vdW-DF2": -0.29, "optB88-vdW": -0.54, "spread": "0.45 eV (61%)"}, "vibrations": "calculated", "log10_prefactor_per_second_at_250_C": 13.6, "notes_on_the_results": {"doubts": ["By r²SCAN+rVV10 at 250 °C its H could return within a second, so its rate holds only if that H is carried off.", "Its reaction energy is that of a lower form of the product, to which no way was calculated."]}}, "other_reactions": [{"equation": "benzaldehyde → C₇H₆O*, with new covalent bonds", "r²SCAN+rVV10": {"reaction_energy_eV": -1.45}, "notes_on_the_results": {"doubts": ["At 250 °C its product mostly falls back."]}}, {"equation": "benzaldehyde → C₇H₅O* + H*, by C–H scission, with the H going to the face's N", "notes_on_the_results": {"doubts": ["At 250 °C its product mostly falls back."]}}]}, "SiO₂": {"whole_molecule": {"held_by": "2 hydrogen bonds between its O and the face's H", "shortest_distances_Å": {"its O to the face's H": 1.7}, "bader_charge_of_the_bound_molecule_e": 0.08, "binding_energy_eV": {"r²SCAN+rVV10": -1.34, "rev-vdW-DF2": -1.26, "optB88-vdW": -1.52, "HSE06-D3(BJ)": -1.42, "ωB97M-V": -1.31, "spread": "0.26 eV (19%)"}, "vibrations": "calculated", "desorption": {"log10_prefactor_per_second_at_250_C": 18.5, "log10_rate_constant_per_second": {"r²SCAN+rVV10": [3.9, 6.7, 8.6], "rev-vdW-DF2": [4.7, 7.4, 9.2], "optB88-vdW": [1.6, 4.9, 7.1], "HSE06-D3(BJ)": [2.9, 5.9, 7.9], "ωB97M-V": [4.1, 6.9, 8.8], "spread": [3.1, 2.5, 2.1]}}}, "fastest_reaction_by_r²SCAN+rVV10_at_250_C": {"equation": "O–H* + benzaldehyde → O–(benzaldehyde·H)*", "doubts": ["Some of these results are doubtful; see the notes after them."], "sort": "addition of the face's O–H across its C=O bond", "lengths_at_its_top_Å": {"O–H, parting": 2.07, "H–O, forming": 0.98, "C–O, forming": 2.31}, "bader_charge_of_the_gas's_atoms_at_its_end_e": 0.05, "reaction_energy_eV": {"r²SCAN+rVV10": -0.96, "rev-vdW-DF2": -0.83, "optB88-vdW": -1.01, "HSE06-D3(BJ)": -1.09, "ωB97M-V": -1.03, "spread": "0.26 eV (27%)"}, "vibrations": "calculated", "log10_prefactor_per_second_at_250_C": 12.9, "notes_on_the_results": {"doubts": ["By r²SCAN+rVV10 at 250 °C its product mostly falls back, so its rate rests on the assumed further step, and would be higher if that is quicker.", "Its reaction energy is that of a lower form of the product, to which no way was calculated."]}}, "other_reactions": [{"equation": "benzaldehyde → C₇H₆O*, with new covalent bonds", "r²SCAN+rVV10": {"reaction_energy_eV": -1.39}}]}}, "inhibitor_layers": {"TiN(100)": {"form": "a layer of whole benzaldehyde molecules (benzaldehyde → benzaldehyde*)", "doubts": ["Some of these results are doubtful; see the notes after them."], "molecules_in_the_cell": 4, "molecules_per_nm2": 2.2, "height_Å": 3.6, "bonds_to_the_face": {"O–Ti": {"for_each_molecule": 1.0, "mean_Å": 1.96}, "C–Ti": {"for_each_molecule": 1.5, "mean_Å": 2.56}}, "share_of_the_face_hidden_from_above": 0.89, "widest_opening_from_above_Å": 1.1, "widest_opening_with_one_missing_Å": 6.0, "notes_on_the_results": {"doubts": ["In the full layer 2 of the 4 molecules carry an unpaired electron."]}}, "SiO₂": {"form": "a layer of C₇H₇O from benzaldehyde, held by C–O bonds, in place of some of the face's H (benzaldehyde + H* → C₇H₇O*)", "molecules_in_the_cell": 5, "molecules_per_nm2": 3.4, "height_Å": 5.0, "bonds_to_the_face": {"C–O": {"for_each_molecule": 1.0, "mean_Å": 1.44}}, "hydrogen_bonds": {"its O–H to the face's O": {"for_each_molecule": 0.4, "mean_Å": 1.98}}, "share_of_the_face_hidden_from_above": 0.85, "widest_opening_from_above_Å": 2.9, "widest_opening_with_one_missing_Å": 3.8, "face's_protons_left_in_the_cell": {"O–H": 1}, "notes_on_the_results": {"doubts": ["By r²SCAN+rVV10 this form wouldn't be taken up in 100 s at 100 Pa and then stay for a second, between 100 and 300 °C, so the layer may not form."]}}}, "precursor_on_a_full_layer": {"TiN(100)": {"note": "These take the layer as given, though r²SCAN+rVV10 doesn't show it to stay at 350 °C.", "cell": "1.78 nm², with 216 atoms in the slab and its layer, 2×2 k-points and a cutoff of 540 eV", "not_searched": ["The clean face's reaction Ru(tmm)(CO)₃ → C₇H₅O₃Ru* + H*, by C–H scission, with the H going to the face's N wasn't searched here.", "The clean face's reaction Ru(tmm)(CO)₃ → RuC₇H₆O₃*, with new covalent bonds wasn't searched here.", "The products of scission of its Ru–CO bond didn't keep their bonds as DFT relaxed them."], "whole_molecule": {"held_by": "bonding of its C to the face's Ti and bonding of its O to the face's Ti", "shortest_distances_Å": {"its O to the face's Ti": 2.11, "its C to the face's Ti": 2.18}, "height_of_its_Ru_above_the_undisturbed_layer's_highest_heavy_atom_Å": -0.6, "bader_charge_of_the_bound_molecule_e": -1.18, "binding_energy_eV": {"r²SCAN+rVV10": -0.53, "rev-vdW-DF2": -0.27, "optB88-vdW": -0.6, "spread": "0.33 eV (62%)"}, "vibrations": "estimated", "desorption": {"log10_rate_constant_per_second": {"r²SCAN+rVV10": ["at once", "at once", "at once"], "rev-vdW-DF2": ["at once", "at once", "at once"], "optB88-vdW": ["at once", "at once", "at once"]}}}, "fastest_reaction_by_r²SCAN+rVV10_at_250_C": {"equation": "[C₇H₆O]* + Ru(tmm)(CO)₃ → [C₇H₆O]Ru(tmm)(CO)₂* + CO, where the inhibitor's group is in square brackets", "doubts": ["Its way in between the inhibitors wasn't followed all the way from the gas, and may have a higher point.", "Some of these results are doubtful; see the notes after them."], "sort": "an attack at a lone pair of the inhibitor's O", "lengths_at_its_top_Å": {"Ru–C, parting": 2.6, "Ru–O, forming": 2.64}, "reaction_energy_with_the_by_product_in_the_gas_eV": {"r²SCAN+rVV10": 0.88, "rev-vdW-DF2": 0.96, "optB88-vdW": 0.69, "spread": "0.27 eV (31%)"}, "desorption_barrier_of_the_by_product_eV": {"r²SCAN+rVV10": 0.22, "rev-vdW-DF2": 0.12, "optB88-vdW": 0.22, "spread": "0.10 eV (45%)"}, "vibrations": "estimated", "log10_prefactor_per_second_at_250_C": 13.9, "notes_on_the_results": {"doubts": ["Its saddle wasn't followed down to the reactants and the products.", "Other bonds changed too, or an inhibitor was pushed up, and the energies include that."]}}}, "SiO₂": "It wasn't calculated, since this layer isn't shown to stay at any of these temperatures, by any of the methods."}, "precursor_on_a_layer_with_one_molecule_missing": {"SiO₂": "It wasn't calculated, since this layer isn't shown to stay at any of these temperatures, by any of the methods."}, "comparison": {"about": "These are calculated steps on ideal slabs, and no forecast of whether or where a film grows, even where the methods agree. A rule that we built on such steps called 22 of 50 published cases of selective deposition rightly (44%), where always saying “no selectivity” gets 25. What follows comes from the same states as the rates above. The precursor's uptake is how often an empty site gains it for at least a second. Where the bound molecule stays that long, every collision is assumed to count, less any that a calculated saddle before that state turns back. Otherwise it's the collisions times the chance of its likeliest reaction that leaves its central atom there. It has a range where a product can fall back or carry that atom off, or where the whole molecule, if it ignored its neighbours, would fill most sites but leaves within a second, as the further step that uses that state up takes a second or no time. Where r²SCAN+rVV10 has a by-product leave within that second, its calculated exit is the further step, and gives no range. By our own criterion the inhibitor stays where a lone molecule takes the layer's form within 100 s at 100 Pa, and then can't return to the gas within a second. A form that loses an H to a metal, or an acidic one to a bare metallic nitride's N or a metal's adsorbed O (whose hop to the metal is assumed), stays instead unless it's over 0.2 eV uphill in free energy, with that H adsorbed or gone as H₂ at 0.1 Pa, and always where we lack the H's energy. The layer is then taken to be complete, unless heat removes one of its molecules, or takes one over the top of a scission on a metal (other than a β hydrogen's), within a second, which may only thin it, and the precursor then has no rate. Nor has it where a form that wouldn't last crosses such a top, or loses one of two fragments other than H, sooner than it returns to the gas. Otherwise, where no form stays the surface is taken to be clean, though a few molecules may still break there, and where only another form does, whose layer wasn't calculated, the precursor has no rate. A layer is full by our own cut-off on what a further molecule gains, and a missing molecule's site is as it was before the inhibitor came. Further bonds, cross-links and reactions of a molecule's leftover ligands are left out, and only a few sorts of loss were searched. A form that has given off a by-product is assumed not to return, though on a hydroxylated oxide it might, by taking a neighbouring OH's proton.", "the_inhibitor's_fate": {"TiN(100)": {"r²SCAN+rVV10": ["stays", "stays", "doesn't stay"], "rev-vdW-DF2": ["stays", "doesn't stay", "doesn't stay"], "optB88-vdW": ["stays", "is thinned by heat", "doesn't stay"]}, "SiO₂": {"r²SCAN+rVV10": ["doesn't stay", "doesn't stay", "doesn't stay"], "rev-vdW-DF2": ["doesn't stay", "doesn't stay", "doesn't stay"], "optB88-vdW": ["doesn't stay", "doesn't stay", "doesn't stay"], "HSE06-D3(BJ)": ["reacts too slowly to stay", "doesn't stay", "doesn't stay"], "ωB97M-V": ["reacts too slowly to stay", "doesn't stay", "doesn't stay"]}}, "log10_of_the_precursor's_uptake_on_TiN(100)_over_that_on_SiO₂": {"without the inhibitor": {"r²SCAN+rVV10": [7.6, "6.8 to 8.0", "3.2 to 9.5"], "rev-vdW-DF2": ["5.3 to 7.1", "2.6 to 7.3", "0.3 to 8.0"], "optB88-vdW": [4.2, "1.8 to 5.7", "-0.4 to 6.8"], "spread": [3.4, 5.0, 3.6]}}, "at_250_C": {"the inhibitor": "By r²SCAN+rVV10, on TiN(100) the inhibitor stays, and on SiO₂ it doesn't stay. On TiN(100) the full layer's last molecule desorbs in about 10^0 s. On TiN(100) no rate is given for the layer's loss by H₂. By rev-vdW-DF2, on TiN(100) it doesn't stay. By optB88-vdW, on TiN(100) it is thinned by heat.", "without the inhibitor": "By r²SCAN+rVV10, on TiN(100) the precursor is taken up by reacting (Ru(tmm)(CO)₃ → Ru(tmm)(CO)₂* + CO*), at about 10^3 s⁻¹, or at about 10^4 s⁻¹ if the product of another path (Ru(tmm)(CO)₃ → RuC₇H₆O₃*, with new covalent bonds), which can fall back, is used up at once. On SiO₂ the precursor is taken up by reacting (O–H* + Ru(tmm)(CO)₃ → O–Ru(CO)₃(tmm·H)*), at about 10^-4 s⁻¹. Its calculated uptake is at least tenfold faster on TiN(100) by all 3 methods."}}, "run_times": {"about": "Measured hours of all the calculations that this pair draws on, most of which other records share. A card is a GPU.", "programs": ["dft", "dft", "PET-MAD-S 1.6.0", "simple-dftd3 1.7"], "r²SCAN+rVV10": {"core_hours": 2436.34}, "rev-vdW-DF2": {"core_hours": 188.76}, "optB88-vdW": {"core_hours": 162.0}, "HSE06-D3(BJ)": {"core_hours": 1.47, "card_hours": 0.12}, "ωB97M-V": {"core_hours": 5.56, "card_hours": 0.27}, "searches, and other runs": {"core_hours": 567.86, "card_hours": 0.27}}}